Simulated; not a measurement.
{"formula": "La5Zn2", "space_group": "Ibam", "property": "relaxed structure and formation energy", "method": {"name": "r²SCAN", "program": "dft", "known_error": "On alloys and other crystals with few anions or none in our tests, it missed measured formation enthalpies by 0.05 eV per atom and volumes by 1.5% on average. Its competing phases and elements may have used any of our builds. Put on one zero, their energies agreed within 0.13 meV per atom in nine of ten, but about one magnetic run in fifty ended in another state."}, "notes": ["A learned potential took the relaxation's first steps, and DFT finished it. No distortion of lower symmetry was looked for, except any that an order of spins or orbitals brings, so the crystal may be unstable against one.", "The hull is built from a list of measured and predicted phases of these elements, in the same method. Most of those were relaxed by a learned potential and then loosely by DFT, which in a few left the potential's cell as it was.", "The states at the Fermi level are averaged over about 0.1 eV.", "A label such as La1 counts that element's sites, in the structure's order.", "The formation energy is relative to double hcp La and hcp Zn.", "Our list of phases has no other structure of this formula, so none was compared."], "values": {"formation_energy_eV_per_atom": -0.153, "energy_above_hull_meV_per_atom": 54, "cohesive_energy_eV_per_atom": 3.38, "band_gap_eV": 0.0, "states_at_fermi_level_per_eV_per_atom": 1.04, "unenhanced_sommerfeld_coefficient_mJ_per_K2_per_mol_of_atoms": 2.44, "density_g_per_cm3": 6.46, "volume_Å3_per_atom": 30.29, "magnetic_order": "none", "dimensions_of_bonding": 3, "is_polar": false, "nearest_neighbours_Å": {"La–Zn": 3.12}, "neighbours": {"La1": "4 Zn at 3.37 Å and 8 La (4 at 3.42, 2 at 3.47 and 2 at 3.63 Å) [distorted cuboctahedron]", "La2": "4 Zn (2 at 3.25 and 2 at 3.26 Å) and 9 La at 3.47 to 4.07 Å", "La3": "4 Zn (1 at 3.12, 1 at 3.28 and 2 at 3.60 Å) and 9 La (5 at 3.42 to 3.54 and 4 at 4.07 to 4.16 Å)", "Zn": "10 La at 3.12 to 3.60 Å"}, "lowest_mixture_of_other_formulas": [{"formula": "La2Zn", "space_group": "I4/mmm", "share_of_atoms": 0.857, "formation_energy_eV_per_atom": -0.242, "structure_is_by_analogy": true}, {"formula": "La", "share_of_atoms": 0.143}], "energy_above_that_mixture_meV_per_atom": 54}, "structure": {"cell": {"a": 8.075, "b": 15.125, "c": 6.945}, "sites": [["La", "4a", 0, 0, 0.25], ["La", "8g", 0, 0.2399, 0.25], ["La", "8j", 0.1635, 0.424, 0], ["Zn", "8j", 0.2319, 0.6268, 0]], "relaxed_in": "r²SCAN", "before_relaxation": {"source": "a calculated one from the Alexandria database", "space_group": "Ibam", "cell": {"a": 8.122, "b": 15.193, "c": 6.9}, "sites": [["La", "4a", 0, 0, 0.25], ["La", "8g", 0, 0.2376, 0.25], ["La", "8j", 0.1635, 0.4223, 0], ["Zn", "8j", 0.23, 0.6266, 0]]}}, "notes_on_the_results": {"notes": ["No lower state came from starting with parallel or opposed spins. The first, coarse run had moments, which died in the relaxation."]}, "run_times": {"relaxation_and_ground_state": ["The learned potential PET-MAD, first guess at the structure, which DFT may not use (14 atoms): 13 s on 4 vCPUs (AMD EPYC).", "r²SCAN single point, 12 runs (14 atoms): from 8 s (75 k-points, light settings) to 42 s (75 k-points, spin-polarised, light settings) on 4 vCPUs (AMD EPYC), summing to 4.3 min.", "r²SCAN single point, 7 runs: from 20 s (14 atoms, 240 k-points) to 93 s (28 atoms, 64 k-points, spin-polarised, light settings) on 16 vCPUs, summing to 5.0 min.", "r²SCAN relaxation, 2 runs (14 atoms, 96 k-points, spin-polarised, 7 steps): 35 to 59 s each on 16 vCPUs.", "r²SCAN single point with band energies (14 atoms, 120 k-points, bands at 115 k-points): 29 s on 16 vCPUs (Intel Xeon).", "Together these used 2.2 vCPU-hours."]}}